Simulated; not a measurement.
{"formula": "Cr2Co3Zn", "space_group": "P4/mmm", "property": "Bader charges", "method": {"name": "r²SCAN, with Bader's analysis of the density", "program": "our DFT code", "known_error": "In our tests on over 100 crystals, our DFT code's and VASP's mean charges of an element differed by 0.01 e in the median, and by about 0.3 e at most, in perchlorates, where our DFT code's match a calculation with all the electrons."}, "notes": ["Sites are numbered by element in the order of the structure's list, and are given only where an element's atoms differ by 0.05 e or more.", "A Bader charge is not an oxidation state: in a salt it's usually smaller, and in an alloy it also counts how the atoms share the space.", "Our own script averages the atoms' charges, and gives any maximum of the density on a bond between two like atoms of a non-metal or metalloid to those atoms.", "Electrons between the atoms, as in an electride, count as an atom's unless the density has a maximum there.", "The remaining notes are on the crystal's structure and ground state.", "r²SCAN puts the magnetic metals Cr, Fe and Co too low in energy beside many of their compounds, so one that has been made can seem unstable, most of all where that element is among its competing phases.", "r²SCAN can give a metal moments that are too large, or that the real one lacks, and can choose the wrong order."], "values": {"mean_charges_e": {"Cr": 0.65, "Co": -0.46, "Zn": 0.09}, "charges_of_unlike_sites_e": {"Co1": -0.55, "Co2": -0.42}, "mean_basin_volumes_Å3": {"Cr": 9.9, "Co": 12.2, "Zn": 11.8}}, "structure": {"cell": {"a": 2.822, "c": 8.589}, "sites": [["Cr", "2g", 0, 0, 0.1663], ["Co", "1c", 0.5, 0.5, 0], ["Co", "2h", 0.5, 0.5, 0.3196], ["Zn", "1b", 0, 0, 0.5]], "relaxed_in": "r²SCAN", "starting_structure": "a calculated one from the Alexandria database"}, "ground_state": {"method": "r²SCAN", "program": "our DFT code", "energy_above_hull_meV_per_atom": 165, "magnetic_order": "ferromagnetic"}, "run_times": {"this_property": ["Our DFT code, r²SCAN single point with Bader charges (6 atoms, 1,600 k-points, spin-polarised): 2.5 min on 4 vCPUs (Intel Xeon)."]}}